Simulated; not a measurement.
{"formula": "Pu2(CN2)N2", "space_group": "P-3m1", "property": "relaxed structure and formation energy", "method": {"name": "r²SCAN", "program": "dft", "known_error": "On compounds of Pa to Cm in our tests, with or without rVV10, it missed over 50 measured formation enthalpies by 0.07 to 0.08 eV per atom and 147 volumes by 2.2% on average."}, "notes": ["A learned potential took the relaxation's first steps, and DFT finished it. No distortion of lower symmetry was looked for, except any that an order of spins or orbitals brings, so the crystal may be unstable against one.", "In our tests the cohesive energies of Th to Cm missed by up to 1 eV per atom.", "The density takes Pu's mass number as 244.", "A label such as N1 counts that element's sites, in the structure's order.", "A partly filled 5f shell has several states in r²SCAN, and a calculation can end in one that is up to 0.1 eV per atom above the lowest, with another gap and another ranking of the magnetic orders.", "The moments on plutonium are the spins alone, without the orbital moment, which opposes the spin and is usually as large or larger. The real moments on plutonium, and their order, may be quite different, or they may vanish.", "Plutonium has no stable isotope, so this crystal is radioactive.", "r²SCAN can choose the wrong magnetic order, or give one to a crystal that really has none."], "values": {"formation_energy_eV_per_atom": -1.09, "cohesive_energy_eV_per_atom": 5.84, "band_gap_eV": 0.4, "gap_is_direct": false, "least_direct_gap_eV": 0.45, "density_g_per_cm3": 9.03, "volume_Å3_per_atom": 14.61, "magnetic_order": "ferromagnetic", "kind_of_order_is_decided_in_this_method": true, "net_moment_μB_per_formula_unit": 8.0, "dimensions_of_bonding": 3, "is_polar": false, "nearest_neighbours_Å": {"C–N": 1.23, "Pu–N": 2.24}, "neighbours": {"Pu": "7 N (1 at 2.24, 3 at 2.28 and 3 at 2.62 Å) and 3 Pu at 3.58 Å", "C": "2 N at 1.23 Å (180° apart)", "N1": "1 C at 1.23 Å and 3 Pu at 2.62 Å", "N2": "4 Pu (1 at 2.24 and 3 at 2.28 Å)"}}, "structure": {"cell": {"a": 3.809, "c": 8.139}, "sites": [["Pu", "2d", "1/3", "2/3", 0.3264], ["C", "1a", 0, 0, 0], ["N", "2c", 0, 0, 0.1509], ["N", "2d", "1/3", "2/3", 0.6014]], "relaxed_in": "r²SCAN", "before_relaxation": {"source": "a guess, made by putting other elements into another crystal's structure, and relaxing or resizing it with learned potentials", "space_group": "P-3m1", "cell": {"a": 3.786, "c": 8.212}, "sites": [["Pu", "2d", "1/3", "2/3", 0.3254], ["C", "1a", 0, 0, 0], ["N", "2c", 0, 0, 0.1498], ["N", "2d", "1/3", "2/3", 0.6008]]}}, "notes_on_the_results": {"notes": ["Through its 7 N, Pu shares edges with 9 Pu. That count leaves out C.", "The formation energy is relative to distorted δ-Pu (not its usual form, antiferromagnetic in r²SCAN, unlike the real metal), graphite and N₂ molecules.", "No energy above the hull was calculated in this method.", "An order of the f orbitals strains the crystal by up to 0.8% and shifts atoms by up to 0.06 Å, which is averaged out in the structure that is given. Before that averaging, half of Pu has 7 N at 2.24 to 2.67 Å and half has 7 N (4 at 2.23 to 2.28 and 3 at 2.61 to 2.62 Å).", "The band gap is indirect, from Γ to L. Both edges of the gap belong to the majority spin. The least direct gap within one spin lies at L. r²SCAN puts the filled 5f levels of plutonium too high and the empty ones too low, so the real gap may be much wider than r²SCAN's. Spin–orbit coupling, which is left out, splits the 5f bands of plutonium, and may change the band gap markedly.", "The f electrons can settle in several states here, and a plain start needn't reach the lowest. So after a first relaxation and search of the magnetic orders, the DFT code searched for it, on coarse settings and with no symmetry imposed. The r²SCAN structure and order were then found again, starting from that search's orbitals, which may have less symmetry than the structure that is given. A lower state may still exist, as in a larger cell. Each search of the orbitals was also tried with a negligible U, of 10⁻⁶ eV, which can change where it ends. The crystal isn't compared with competing phases, since their orbitals weren't searched in that way. The ground state wasn't run with spin–orbit coupling, since such a run can't be started from chosen orbitals here."]}, "run_times": {"relaxation_and_ground_state": ["The learned potential PET-OMat, first guess at the structure, which DFT may not use (7 atoms): 9 s on 4 vCPUs (AMD EPYC).", "r²SCAN single point, 38 runs (spin-polarised): from 21 s (14 atoms, 225 k-points, light settings) to 22 min (7 atoms, 480 k-points) on 4 vCPUs, summing to 2.3 h.", "r²SCAN single point, 14 runs (spin-polarised): from 17 s (14 atoms, 200 k-points) to 2.8 min (28 atoms, 288 k-points) on 16 vCPUs, summing to 18 min.", "r²SCAN single point (7 atoms, 192 k-points, spin-polarised): 5.4 min on 8 vCPUs (Intel Xeon).", "r²SCAN relaxation, 12 runs (spin-polarised): from 42 s (7 atoms, 450 k-points, 8 steps) to 13 min (14 atoms, 200 k-points, 4 steps) on 16 vCPUs, summing to 34 min.", "r²SCAN relaxation, 2 runs (7 atoms, spin-polarised): 42 min (192 k-points, 18 steps) and 48 min (400 k-points, 6 steps) on 4 vCPUs (Intel Xeon).", "r²SCAN search for the lowest filling of the orbitals, 2 runs (7 atoms, 30 k-points, spin-polarised, light settings): 17 to 44 s each on 8 vCPUs (Intel Xeon).", "r²SCAN search for the lowest filling of the orbitals, 4 runs (spin-polarised, light settings): from 50 s (7 atoms, 24 k-points) to 2.6 min (14 atoms, 16 k-points) on 4 vCPUs (Intel Xeon), summing to 6.2 min.", "r²SCAN single point with band energies, 2 runs (7 atoms, 400 k-points, spin-polarised): 16 min (bands at 14 k-points) and 21 min (bands at 594 k-points) on 4 vCPUs (Intel Xeon).", "Together these used 33 vCPU-hours."]}}